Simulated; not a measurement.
{"formula": "La4Rh2Zn5", "space_group": "P2/m", "property": "electric field gradients and quadrupole couplings", "method": {"name": "r²SCAN", "program": "dft", "known_error": "In our tests on 74 crystals, 83 quadrupole couplings of various elements lay typically 10% from the measured ones, and within 25% four times in five, though small ones can be far off."}, "notes": ["The gradients are for atoms at rest. Vzz is the tensor's principal value of largest size. A coupling is the size of eQVzz/h, for the isotope's tabulated quadrupole moment Q (Stone, IAEA, INDC(NDS)-0833, 2021). A site's number counts its element's sites in the structure's order."], "caution": "Some of these results are doubtful; see the notes after them.", "structure": {"cell": {"a": 7.064, "b": 3.942, "c": 9.321, "beta": 94.37}, "sites": [["La", "2m", 0.2535, 0, 0.5542], ["La", "2m", 0.3275, 0, 0.1412], ["Rh", "2n", 0.4441, 0.5, 0.3431], ["Zn", "1b", 0, 0.5, 0], ["Zn", "2n", 0.0592, 0.5, 0.2967], ["Zn", "2n", 0.2821, 0.5, 0.8404]], "relaxed_in": "r²SCAN", "starting_structure": "a guess, made by putting other elements into a known structure and scaling its cell"}, "values": {"sites": {"La1": {"Vzz_1e21_V_per_m2": 10.2, "asymmetry": 0.37, "Vzz_axis": "at 42° to its shortest bond (to Rh)", "isotope": "139La", "quadrupole_coupling_size_MHz": 50.7, "highest_NQR_line_MHz": 10.7}, "La2": {"Vzz_1e21_V_per_m2": -9.2, "asymmetry": 0.66, "Vzz_axis": "along b", "isotope": "139La", "quadrupole_coupling_size_MHz": 45.8, "highest_NQR_line_MHz": 9.36}, "Rh": {"Vzz_1e21_V_per_m2": 13.6, "asymmetry": 0.93}, "Zn1": {"Vzz_1e21_V_per_m2": 8.09, "asymmetry": 0.03, "isotope": "67Zn", "quadrupole_coupling_size_MHz": 23.9, "highest_NQR_line_MHz": 7.16}, "Zn2": {"Vzz_1e21_V_per_m2": 4.22, "asymmetry": 0.87, "isotope": "67Zn", "quadrupole_coupling_size_MHz": 12.4, "highest_NQR_line_MHz": 3.36}, "Zn3": {"Vzz_1e21_V_per_m2": -5.94, "asymmetry": 0.9, "isotope": "67Zn", "quadrupole_coupling_size_MHz": 17.5, "highest_NQR_line_MHz": 4.72}}}, "ground_state": {"method": "r²SCAN", "program": "dft", "energy_above_hull_meV_per_atom": 108, "magnetic_order": "none"}, "notes_on_the_results": {"notes": ["At Rh, Zn1, Zn2 and Zn3, a coarser mesh of k-points may change the gradient by up to a quarter, or by 0.04 × 10²¹ V/m² where it is small.", "Where the asymmetry is near 1, Vzz's sign and axis say little."]}, "run_times": {"this_property": ["r²SCAN single point with electric field gradients, 2 runs (11 atoms): 13 s (336 k-points) and 29 s (720 k-points) on 16 vCPUs (AMD EPYC)."]}}